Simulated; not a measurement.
{"formula": "C16H12Ca3N2O16", "space_group": "P-1", "property": "band gap", "method": {"name": "HSE06, without phonons or spin–orbit coupling, but for the values that name the coupling", "program": "dft"}, "notes": ["Coordinates of k are in the reciprocal axes of the conventional cell."], "structure": {"cell": {"a": 6.642, "b": 8.604, "c": 10.002, "alpha": 108.58, "beta": 99.48, "gamma": 98.48}, "sites": [["Ca", "1a", 0, 0, 0], ["Ca", "2i", 0.4442, 0.4418, 0.6706], ["C", "2i", 0.0754, 0.6053, 0.3471], ["C", "2i", 0.1562, 0.7916, 0.4182], ["C", "2i", 0.1711, 0.8707, 0.5655], ["C", "2i", 0.2168, 0.8868, 0.3365], ["C", "2i", 0.2556, 0.0418, 0.6266], ["C", "2i", 0.291, 0.0589, 0.4066], ["C", "2i", 0.2855, 0.139, 0.7856], ["C", "2i", 0.3501, 0.1754, 0.328], ["O", "2i", 0.0855, 0.7365, 0.9418], ["O", "2i", 0.0962, 0.4571, 0.6363], ["O", "2i", 0.1901, 0.5265, 0.2737], ["O", "2i", 0.2139, 0.0639, 0.8614], ["O", "2i", 0.2991, 0.1169, 0.192], ["O", "2i", 0.3819, 0.2905, 0.8301], ["O", "2i", 0.4464, 0.3234, 0.4046], ["O", "2i", 0.4666, 0.6621, 0.8919], ["N", "2i", 0.315, 0.133, 0.5487], ["H", "2i", 0.0198, 0.3563, 0.1326], ["H", "2i", 0.1228, 0.8003, 0.6317], ["H", "2i", 0.2196, 0.7135, 0.9212], ["H", "2i", 0.2057, 0.8284, 0.2214], ["H", "2i", 0.4459, 0.2418, 0.1185], ["H", "2i", 0.4724, 0.3369, 0.0106]], "relaxed_in": "r²SCAN+rVV10", "starting_structure": "a measured one from the Crystallography Open Database"}, "values": {"band_gap_eV": 4.28, "gap_type": "indirect, but nearly direct", "valence_top_at": "zone-boundary point k = (0, 0.5, −0.5)", "conduction_bottom_at": "Γ", "least_direct_gap_eV": 4.31, "least_direct_gap_at": "Γ", "band_gap_with_spin_orbit_eV": 4.28}, "ground_state": {"method": "r²SCAN+rVV10", "program": "dft", "energy_above_hull_meV_per_atom": 135, "band_gap_eV": 3.26, "magnetic_order": "none"}, "notes_on_the_results": {"notes": ["Spin–orbit coupling doesn't change the gap in r²SCAN on this structure, and so is taken not to change HSE06's."], "on_the_method": {"known_error": "In our tests on crystals other than halides to which it gave 4 to 6 eV, HSE06 missed 14 measured band gaps by 0.4 eV on average, nearly always too narrow, and 28 edges of absorption by as much, either way."}}, "run_times": {"this_property": ["HSE06 single point with band energies (49 atoms, 12 k-points, bands at 6 k-points): 39 s on 16 vCPUs (AMD EPYC).", "r²SCAN single point, 2 runs (49 atoms): 10 s (24 k-points) and 26 s (96 k-points) on 16 vCPUs (AMD EPYC).", "r²SCAN single point with band energies, 2 runs (49 atoms, 24 k-points): 15 s (bands at 7 k-points) and 31 s (bands at 84 k-points) on 16 vCPUs (AMD EPYC).", "r²SCAN+SOC single point with band energies (49 atoms, 24 k-points, with a search for the band edges over many further k-points): 36 s on 16 vCPUs (AMD EPYC).", "Together these used 42 vCPU-minutes.", "Of these, the runs added for a study of the band edges with spin–orbit coupling (methods run: r²SCAN, r²SCAN+SOC) used 31 vCPU-minutes.", "A calculation may also rest on runs that weren't added for it."]}}